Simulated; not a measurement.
{"formula": "CdIn4Sb4Se", "space_group": "R3m", "property": "relaxed structure and formation energy", "method": {"name": "r²SCAN+rVV10", "program": "dft", "known_error": "On compounds with a large volume per atom in our tests, it missed measured formation enthalpies by 0.06 eV per atom and volumes by 1.7% on average. Its competing phases and elements may have used any of our builds. Put on one zero, their energies agreed within 0.13 meV per atom in nine of ten, but about one magnetic run in fifty ended in another state."}, "notes": ["A learned potential took the relaxation's first steps, and DFT finished it. No distortion of lower symmetry was looked for, except any that an order of spins or orbitals brings, so the crystal may be unstable against one.", "The hull is built from a list of measured and predicted phases of these elements, in the same method. Most of those were relaxed by a learned potential and then loosely by DFT, which in a few left the potential's cell as it was.", "A label such as In1 counts that element's sites, in the structure's order.", "The formation energy is relative to hcp Cd, fcc In, rhombohedral Sb and trigonal Se.", "Our list of phases has no other structure of this formula, so none was compared."], "caution": "Some of these results are doubtful; see the notes after them.", "structure": {"cell": {"a": 4.57, "c": 55.59}, "sites": [["Cd", "3a", 0, 0, 0], ["In", "3a", 0, 0, 0.1983], ["In", "3a", 0, 0, 0.3957], ["In", "3a", 0, 0, 0.5997], ["In", "3a", 0, 0, 0.7968], ["Sb", "3a", 0, 0, 0.1473], ["Sb", "3a", 0, 0, 0.5487], ["Sb", "3a", 0, 0, 0.7458], ["Sb", "3a", 0, 0, 0.9501], ["Se", "3a", 0, 0, 0.3484]], "relaxed_in": "r²SCAN+rVV10", "before_relaxation": {"source": "a calculated one, made by putting other elements into a structure from the Materials Project or the Crystallography Open Database and relaxing it with the learned potential PET-OMat", "space_group": "R3m", "cell": {"a": 4.65, "c": 56.68}, "sites": [["Cd", "3a", 0, 0, 0], ["In", "3a", 0, 0, 0.1984], ["In", "3a", 0, 0, 0.3958], ["In", "3a", 0, 0, 0.5997], ["In", "3a", 0, 0, 0.797], ["Sb", "3a", 0, 0, 0.1475], ["Sb", "3a", 0, 0, 0.5488], ["Sb", "3a", 0, 0, 0.7461], ["Sb", "3a", 0, 0, 0.9502], ["Se", "3a", 0, 0, 0.3486]]}}, "values": {"formation_energy_eV_per_atom": -0.288, "energy_above_hull_meV_per_atom": 18, "cohesive_energy_eV_per_atom": 2.87, "band_gap_eV": 0.05, "gap_is_direct": true, "least_direct_gap_eV": 0.05, "density_g_per_cm3": 5.64, "volume_Å3_per_atom": 33.52, "magnetic_order": "none", "formation_energy_with_spin_orbit_eV_per_atom": -0.29, "band_gap_with_spin_orbit_eV": 0.0, "states_at_fermi_level_with_spin_orbit_per_eV_per_atom": 0.002, "dimensions_of_bonding": 3, "is_polar": true, "nearest_neighbours_Å": {"In–Se": 2.63, "Cd–Sb": 2.77, "Cd–Se": 2.77, "In–Sb": 2.8}, "neighbours": {"Cd": "3 Se at 2.77 Å and 1 Sb at 2.77 Å [CdSe₃Sb tetrahedron]", "In1, In3 and In4": "4 Sb at 2.80 to 2.83 Å [tetrahedron]", "In2": "1 Se at 2.63 Å and 3 Sb at 2.80 Å [InSeSb₃ tetrahedron]", "Sb1, Sb2 and Sb3": "4 In at 2.80 to 2.83 Å [tetrahedron]", "Sb4": "1 Cd at 2.77 Å and 3 In at 2.80 Å", "Se": "1 In at 2.63 Å and 3 Cd at 2.77 Å [SeInCd₃ tetrahedron]"}, "lowest_mixture_of_other_formulas": [{"formula": "InSb", "space_group": "F-43m", "share_of_atoms": 0.8, "formation_energy_eV_per_atom": -0.201, "structure_is_from": "the Materials Project"}, {"formula": "CdSe", "space_group": "P6_3mc", "share_of_atoms": 0.2, "formation_energy_eV_per_atom": -0.726, "structure_is_from": "the Materials Project"}], "energy_above_that_mixture_meV_per_atom": 18}, "notes_on_the_results": {"notes": ["The values with spin–orbit coupling rest on a further run, with no atom moved. All the others leave it out. The states at the Fermi level that it has with the coupling are averaged over about 0.1 eV, and the mesh of k-points doesn't resolve so few.", "With a gap as narrow as this crystal's, r²SCAN+rVV10 can put the wrong valley lowest, as it does in Ge.", "Through its 3 Se, Cd shares corners with 6 Cd (Cd–Se–Cd 111°). That count leaves out In and Sb.", "No moments survive from a start with parallel spins.", "The band gap is direct, at Γ.", "With spin–orbit coupling any gap is at most 0.03 eV.", "In r²SCAN+rVV10, a gap as narrow as this crystal's is often half the real one, or less."]}, "run_times": {"relaxation_and_ground_state": ["r²SCAN+rVV10 single point, 4 runs (10 atoms): from 10 s (100 k-points) to 26 s (121 k-points, spin-polarised, light settings) on 4 vCPUs (AMD EPYC), summing to 65 s.", "r²SCAN+rVV10 single point (10 atoms, 289 k-points): 10 s on 16 vCPUs (AMD EPYC).", "r²SCAN+rVV10 relaxation (10 atoms, 128 k-points, 5 steps): 18 s on 16 vCPUs (AMD EPYC).", "r²SCAN+rVV10 single point with band energies (10 atoms, 169 k-points, bands at 88 k-points): 17 s on 16 vCPUs (AMD EPYC).", "r²SCAN+rVV10 single point with band energies, 2 runs (10 atoms, 169 k-points, bands at 3 k-points): 12 to 13 s each on 4 vCPUs (AMD EPYC).", "r²SCAN+rVV10+SOC single point with band energies (10 atoms, 100 k-points, bands at 9 k-points): 21 s on 16 vCPUs (AMD EPYC).", "r²SCAN+rVV10+SOC single point with density of states (10 atoms, 64 k-points, 512-point k-mesh for the density of states): 2.0 min on 16 vCPUs (AMD EPYC).", "Together these used 56 vCPU-minutes."]}}